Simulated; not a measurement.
{"formula": "ZrTaMnFe", "space_group": "F-43m", "property": "relaxed structure and formation energy", "method": {"name": "r²SCAN", "program": "dft", "known_error": "On magnetic metals in our tests, it missed measured formation enthalpies by 0.08 eV per atom and volumes by 2% on average. Its competing phases and elements may have used any of our builds. Put on one zero, their energies agreed within 0.13 meV per atom in nine of ten, but about one magnetic run in fifty ended in another state."}, "notes": ["A learned potential took the relaxation's first steps, and DFT finished it. No distortion of lower symmetry was looked for, except any that an order of spins or orbitals brings, so the crystal may be unstable against one.", "The values with spin–orbit coupling rest on a further run, with no atom moved and the spins started along c. All the others leave it out.", "The hull is built from a list of measured and predicted phases of these elements, in the same method. Most of those were relaxed by a learned potential and then loosely by DFT, which in a few left the potential's cell as it was.", "In our tests the cohesive energies of 22 transition metals missed by 0.4 eV per atom on average, and a compound carries its elements' errors in proportion.", "The states at the Fermi level are averaged over about 0.1 eV.", "Our list of phases has no other structure of this formula, so none was compared.", "r²SCAN puts the magnetic metals Cr, Fe and Co too low in energy beside many of their compounds, so one that has been made can seem unstable, most of all where that element is among its competing phases. In our tests, the formation energies of CoSb, Co₂P, Zr₂Co, HfCo₂, FeGe, FeSi and Cr₃Si lay about 0.1 to 0.2 eV per atom above measured ones, but those of Pt's alloys with Cr or Fe (CrPt₃, FePt, FePt₃ and Fe₃Pt) lay about as far below.", "r²SCAN can give a metal moments that are too large, or that the real one lacks, and can choose the wrong order."], "values": {"formation_energy_eV_per_atom": 0.006, "energy_above_hull_meV_per_atom": 147, "cohesive_energy_eV_per_atom": 5.38, "band_gap_eV": 0.0, "states_at_fermi_level_per_eV_per_atom": 0.35, "unenhanced_sommerfeld_coefficient_mJ_per_K2_per_mol_of_atoms": 0.84, "density_g_per_cm3": 10.65, "volume_Å3_per_atom": 14.92, "magnetic_order": "antiferromagnetic", "kind_of_order_is_decided_in_this_method": true, "net_moment_μB_per_formula_unit": 0.0, "formation_energy_with_spin_orbit_eV_per_atom": -0.001, "band_gap_with_spin_orbit_eV": 0.0, "states_at_fermi_level_with_spin_orbit_per_eV_per_atom": 0.35, "dimensions_of_bonding": 3, "is_polar": false, "nearest_neighbours_Å": {"Ta–Mn": 2.69, "Zr–Fe": 2.69, "Zr–Mn": 2.69}, "neighbours": {"Zr": "4 Mn at 2.69 Å, 4 Fe at 2.69 Å and 6 Ta at 3.10 Å", "Ta": "4 Mn at 2.69 Å, 4 Fe at 2.69 Å and 6 Zr at 3.10 Å", "Mn": "4 Ta at 2.69 Å, 4 Zr at 2.69 Å and 6 Fe at 3.10 Å", "Fe": "4 Zr at 2.69 Å, 4 Ta at 2.69 Å and 6 Mn at 3.10 Å"}, "lowest_mixture_of_other_formulas": [{"formula": "ZrFe2", "space_group": "Fd-3m", "share_of_atoms": 0.375, "formation_energy_eV_per_atom": -0.199, "structure_is_from": "the Materials Project"}, {"formula": "ZrMn2", "space_group": "P6_3/mmc", "share_of_atoms": 0.375, "formation_energy_eV_per_atom": -0.171, "structure_is_from": "the Materials Project"}, {"formula": "Ta", "space_group": "P-42_1m", "share_of_atoms": 0.25, "formation_energy_eV_per_atom": -0.01, "lies_below_the_elements_reference": true, "structure_is_from": "the Materials Project"}], "energy_above_that_mixture_meV_per_atom": 147}, "structure": {"cell": {"a": 6.204}, "sites": [["Zr", "4a", 0, 0, 0], ["Ta", "4b", 0.5, 0.5, 0.5], ["Mn", "4c", 0.25, 0.25, 0.25], ["Fe", "4d", 0.75, 0.75, 0.75]], "relaxed_in": "r²SCAN", "before_relaxation": {"source": "a calculated one from the Alexandria database", "space_group": "F-43m", "cell": {"a": 6.225}, "sites": [["Zr", "4a", 0, 0, 0], ["Ta", "4b", 0.5, 0.5, 0.5], ["Mn", "4c", 0.25, 0.25, 0.25], ["Fe", "4d", 0.75, 0.75, 0.75]]}}, "notes_on_the_results": {"notes": ["The formation energy is relative to ω-Zr (lower in r²SCAN than its usual form), bcc Ta, antiferromagnetic δ-Mn (lower in r²SCAN than its usual form) and ferromagnetic bcc Fe."]}, "run_times": {"relaxation_and_ground_state": ["The learned potential PET-OMat, first guess at the structure, which DFT may not use (4 atoms): 11 s on 4 vCPUs (AMD EPYC).", "r²SCAN single point, 17 runs: from 6 s (4 atoms, 8×8×8 k-mesh, light settings) to 62 s (8 atoms, 256 k-points, spin-polarised, light settings) on 4 vCPUs (Intel Xeon), summing to 6.9 min.", "r²SCAN single point, 2 runs (16 atoms, 1,024 k-points, spin-polarised): 68 s to 2.4 min each on 16 vCPUs (Intel Xeon).", "r²SCAN relaxation, 4 runs (4 atoms): from 5 s (9×9×9 k-mesh, 5 steps) to 24 s (15×15×15 k-mesh, 4 steps) on 4 vCPUs, summing to 46 s.", "r²SCAN relaxation, 2 runs (spin-polarised): 17 s (8 atoms, 256 k-points, 7 steps) and 2.9 min (16 atoms, 1,024 k-points, 4 steps) on 16 vCPUs (Intel Xeon).", "r²SCAN single point (4 atoms, 8×8×8 k-mesh, spin-polarised, light settings): 10 s on 4 vCPUs (Intel Xeon).", "r²SCAN single point with band energies (8 atoms, 720 k-points, bands at 186 k-points, spin-polarised): 35 s on 16 vCPUs (Intel Xeon).", "r²SCAN single point with density of states (8 atoms, 245 k-points, 1,960-point k-mesh for the density of states, spin-polarised): 24 s on 16 vCPUs (Intel Xeon).", "r²SCAN+SOC single point with density of states (8 atoms, 245 k-points, 1,960-point k-mesh for the density of states): 39 s on 16 vCPUs (Intel Xeon).", "Together these used 2.8 vCPU-hours."]}}